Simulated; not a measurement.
{"formula": "Zr2V3Ru", "space_group": "P6_3/mmc", "property": "relaxed structure and formation energy", "method": {"name": "r²SCAN", "program": "dft", "known_error": "On magnetic metals in our tests, it missed measured formation enthalpies by 0.08 eV per atom and volumes by 2% on average. Its competing phases and elements may have used one too. Put on one zero, their energies agreed within 0.13 meV per atom in nine of ten, but about one magnetic run in fifty ended in another state."}, "notes": ["A learned potential took the relaxation's first steps, and DFT finished it. No distortion of lower symmetry was looked for, except any that an order of spins or orbitals brings, so the crystal may be unstable against one.", "The hull is built from a list of measured and predicted phases of these elements, in the same method. Most of those were relaxed by a learned potential and then loosely by DFT, which in a few left the potential's cell as it was.", "In our tests the cohesive energies of 22 transition metals missed by 0.4 eV per atom on average, and a compound carries its elements' errors in proportion.", "The states at the Fermi level are averaged over about 0.1 eV.", "The formation energy is relative to ω-Zr (lower in r²SCAN than its usual form), bcc V and hcp Ru.", "A real form can lie above another if it is made at high pressure or temperature. DFT can also misrank two forms, as r²SCAN puts rutile above anatase, and hcp Co above bcc."], "caution": "Some of these results are doubtful; see the notes after them.", "values": {"formation_energy_eV_per_atom": -0.272, "energy_above_hull_meV_per_atom": 11, "cohesive_energy_eV_per_atom": 5.55, "band_gap_eV": 0.0, "states_at_fermi_level_per_eV_per_atom": 0.74, "unenhanced_sommerfeld_coefficient_mJ_per_K2_per_mol_of_atoms": 1.74, "density_g_per_cm3": 7.32, "volume_Å3_per_atom": 16.49, "magnetic_order": "antiferromagnetic", "kind_of_order_is_decided_in_this_method": false, "net_moment_μB_per_formula_unit": 0.0, "dimensions_of_bonding": 3, "is_polar": false, "nearest_neighbours_Å": {"V–Ru": 2.56, "Zr–V": 2.95}, "neighbours": {"Zr": "9 V (3 at 2.95 and 6 at 3.07 Å), 3 Ru at 3.09 Å and 4 Zr (1 at 3.11 and 3 at 3.20 Å)", "V": "2 Ru at 2.56 Å, 4 V (2 at 2.61 and 2 at 2.67 Å) and 6 Zr (2 at 2.95 and 4 at 3.07 Å) [icosahedron]", "Ru": "6 V at 2.56 Å and 6 Zr at 3.09 Å [icosahedron]"}, "lowest_mixture_of_other_formulas": [{"formula": "V7Ru", "space_group": "I4/mmm", "share_of_atoms": 0.571, "formation_energy_eV_per_atom": -0.198, "structure_is_from": "Alexandria"}, {"formula": "Zr", "share_of_atoms": 0.238}, {"formula": "ZrRu", "space_group": "Pm-3m", "share_of_atoms": 0.191, "formation_energy_eV_per_atom": -0.72, "structure_is_from": "the Materials Project"}], "energy_above_that_mixture_meV_per_atom": -22}, "structure": {"cell": {"a": 5.286, "c": 8.177}, "sites": [["Zr", "4f", "1/3", "2/3", 0.0597], ["V", "6h", 0.8314, 0.6628, 0.25], ["Ru", "2a", 0, 0, 0]], "relaxed_in": "r²SCAN", "before_relaxation": {"source": "a calculated one from the Materials Project", "space_group": "P6_3/mmc", "cell": {"a": 5.283, "c": 8.189}, "sites": [["Zr", "4f", "1/3", "2/3", 0.0598], ["V", "6h", 0.8312, 0.6624, 0.25], ["Ru", "2a", 0, 0, 0]]}}, "notes_on_the_results": {"notes": ["The crystal lies 11 meV per atom above another structure of this formula, one built by analogy with a form of Zr₂V₃Fe, in space group R-3m. That structure has a formation energy of −0.284 eV per atom and 16.5 Å³ per atom, and is listed with 6 atoms in its primitive cell. On its own mesh of k-points, that structure's gap is zero in r²SCAN.", "The relaxed crystal is itself among the listed phases, one from the Materials Project, and the Materials Project or the COD lists a sample in its space group.", "The magnetic order is undecided, since the lowest states are too close to rank with confidence. DFT often gives a metal weak moments that the real one lacks, so this one's may not be real."]}, "run_times": {"relaxation_and_ground_state": ["r²SCAN single point, 8 runs (12 atoms): from 8 s (245 k-points, light settings) to 26 s (245 k-points, spin-polarised, light settings) on 4 vCPUs (AMD EPYC), summing to 2.0 min.", "r²SCAN single point, 11 runs (spin-polarised): from 13 s (12 atoms, 245 k-points, light settings) to 49 s (12 atoms, 600 k-points) on 16 vCPUs, summing to 4.9 min.", "r²SCAN relaxation, 5 runs (12 atoms): from 10 s (245 k-points, 6 steps) to 65 s (600 k-points, spin-polarised, 4 steps) on 16 vCPUs (AMD EPYC), summing to 3.0 min.", "r²SCAN single point (12 atoms, 245 k-points, spin-polarised, light settings): 33 s on 16 vCPUs (AMD EPYC).", "r²SCAN single point with band energies (12 atoms, 600 k-points, bands at 326 k-points, spin-polarised): 66 s on 16 vCPUs (AMD EPYC).", "Together these used 2.7 vCPU-hours."]}}